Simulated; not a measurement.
{"formula": "Nb3CoC", "space_group": "Cmcm", "property": "relaxed structure and formation energy", "method": {"name": "r²SCAN", "program": "dft", "known_error": "On magnetic metals in our tests, it missed measured formation enthalpies by 0.08 eV per atom and volumes by 2% on average. Its competing phases and elements may have used any of our builds. Put on one zero, their energies agreed within 0.13 meV per atom in nine of ten, but about one magnetic run in fifty ended in another state."}, "notes": ["A learned potential took the relaxation's first steps, and DFT finished it. No distortion of lower symmetry was looked for, except any that an order of spins or orbitals brings, so the crystal may be unstable against one.", "The hull is built from a list of measured and predicted phases of these elements, in the same method. Most of those were relaxed by a learned potential and then loosely by DFT, which in a few left the potential's cell as it was.", "In our tests the cohesive energies of 22 transition metals missed by 0.4 eV per atom on average, and a compound carries its elements' errors in proportion.", "The states at the Fermi level are averaged over about 0.1 eV.", "A label such as Nb1 counts that element's sites, in the structure's order.", "Our list of phases has no other structure of this formula, so none was compared.", "r²SCAN puts the magnetic metals Cr, Fe and Co too low in energy beside many of their compounds, so one that has been made can seem unstable, most of all where that element is among its competing phases. In our tests, the formation energies of CoSb, Co₂P, Zr₂Co, HfCo₂, FeGe, FeSi and Cr₃Si lay about 0.1 to 0.2 eV per atom above measured ones, but those of Pt's alloys with Cr or Fe (CrPt₃, FePt, FePt₃ and Fe₃Pt) lay about as far below.", "r²SCAN can give a metal moments that are too large, or that the real one lacks, and can choose the wrong order."], "structure": {"cell": {"a": 3.158, "b": 10.682, "c": 8.435}, "sites": [["Nb", "4c", 0, 0.0596, 0.25], ["Nb", "8f", 0, 0.3662, 0.0568], ["Co", "4c", 0, 0.7459, 0.25], ["C", "4a", 0, 0, 0]], "relaxed_in": "r²SCAN", "before_relaxation": {"source": "a calculated one from the Alexandria database", "space_group": "Cmcm", "cell": {"a": 3.211, "b": 10.532, "c": 8.466}, "sites": [["Nb", "4c", 0, 0.0631, 0.25], ["Nb", "8f", 0, 0.3657, 0.0583], ["Co", "4c", 0, 0.7467, 0.25], ["C", "4a", 0, 0, 0]]}}, "values": {"formation_energy_eV_per_atom": -0.356, "energy_above_hull_meV_per_atom": 49, "cohesive_energy_eV_per_atom": 6.68, "band_gap_eV": 0.0, "states_at_fermi_level_per_eV_per_atom": 0.65, "unenhanced_sommerfeld_coefficient_mJ_per_K2_per_mol_of_atoms": 1.53, "density_g_per_cm3": 8.16, "volume_Å3_per_atom": 14.23, "magnetic_order": "antiferromagnetic", "kind_of_order_is_decided_in_this_method": true, "net_moment_μB_per_formula_unit": 0.0, "dimensions_of_bonding": 3, "is_polar": false, "nearest_neighbours_Å": {"Nb–C": 2.18, "Nb–Co": 2.54}, "neighbours": {"Nb1": "2 C at 2.20 Å (146° apart), 2 Co at 2.54 Å and 10 Nb (4 at 3.07, 4 at 3.13 and 2 at 3.16 Å)", "Nb2": "2 C at 2.18 Å (93° apart), 3 Co (2 at 2.61 and 1 at 2.85 Å) and 10 Nb at 3.02 to 3.26 Å", "Co": "8 Nb (2 at 2.54, 4 at 2.61 and 2 at 2.85 Å)", "C": "6 Nb (4 at 2.18 and 2 at 2.20 Å) [CNb₆ octahedron]"}, "shortest_distances_of_other_pairs_Å": {"Co–Co": 3.16}, "lowest_mixture_of_other_formulas": [{"formula": "Nb2C", "space_group": "Pnma", "share_of_atoms": 0.6, "formation_energy_eV_per_atom": -0.591, "structure_is_from": "the Materials Project"}, {"formula": "NbCo", "space_group": "Pm-3m", "share_of_atoms": 0.4, "formation_energy_eV_per_atom": -0.127, "structure_is_from": "the Materials Project"}], "energy_above_that_mixture_meV_per_atom": 49}, "notes_on_the_results": {"notes": ["The formation energy is relative to bcc Nb, ferromagnetic fcc Co (lower in r²SCAN than its usual form) and graphite."]}, "run_times": {"relaxation_and_ground_state": ["The learned potential PET-OMat, first guess at the structure, which DFT may not use (10 atoms): 7 s on 4 vCPUs (Intel Xeon).", "r²SCAN single point, 6 runs (10 atoms): from 12 s (288 k-points, light settings) to 30 s (288 k-points, spin-polarised, light settings) on 4 vCPUs (AMD EPYC), summing to 2.0 min.", "r²SCAN single point, 10 runs (spin-polarised): from 13 s (20 atoms, 144 k-points, light settings) to 47 s (40 atoms, 72 k-points, light settings) on 16 vCPUs (AMD EPYC), summing to 3.9 min.", "r²SCAN relaxation, 2 runs (spin-polarised): 19 s (10 atoms, 288 k-points, 6 steps) and 24 s (20 atoms, 144 k-points, 5 steps) on 16 vCPUs (AMD EPYC).", "r²SCAN single point with band energies (20 atoms, 324 k-points, bands at 177 k-points, spin-polarised): 58 s on 16 vCPUs (AMD EPYC).", "Together these used 98 vCPU-minutes."]}}